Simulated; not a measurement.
{"formula": "InCrSbO6", "space_group": "P4_2nm", "property": "magnetic ordering temperature, exchange couplings and magnons", "method": {"name": "r²SCAN+U (U = 1 eV on Cr) fit to collinear orders' energies, with a classical Monte Carlo", "program": "The DFT code and UppASD 6.0.2", "known_error": "On oxides and fluorides with a U it was mostly too low, and came within a quarter of the measured ordering temperature for 7 of 9 in our first test but only 1 of 11 in a second, where it gave 0.1 to 2 times the measured one, and it was far too high for a ferromagnetic iodide."}, "notes": ["The couplings are from the energies of collinear orders, with the relaxed crystal held. 14 runs were made, in cells of up to 36 atoms. The k-meshes have 50 to 100 points.", "The Curie–Weiss temperature is much rougher than an ordering temperature, and can have the wrong sign where couplings compete.", "A coupling's neighbours are the number of such pairs that an atom of its first site has, on average.", "With the same couplings, quantum spins S would have mean-field and Curie–Weiss temperatures (S + 1)/S times as large as these classical ones.", "With a U the couplings and magnons may still be too strong. Classical spins order too low, which can hide that in the temperature.", "The values leave out spin–orbit coupling.", "The remaining notes are on the crystal's structure and ground state.", "r²SCAN+U can choose the wrong magnetic order, or give one to a crystal that really has none."], "structure": {"cell": {"a": 4.653, "c": 9.362}, "sites": [["In", "2a", 0, 0, 0], ["Cr", "2a", 0, 0, 0.3316], ["Sb", "2a", 0, 0, 0.6652], ["O", "4c", 0.1813, 0.1813, 0.4949], ["O", "4c", 0.2006, 0.2006, 0.179], ["O", "4c", 0.2103, 0.2103, 0.8221]], "relaxed_in": "r²SCAN+U (U = 1 eV on Cr)", "starting_structure": "a calculated one from the Alexandria database"}, "values": {"curie_temperature_K": 20, "mean_field_temperature_K": 26, "curie_weiss_temperature_K": 26, "model_keeps_the_order": true, "magnon_bandwidth_meV": 14, "spin_wave_stiffness_meV_Å2": 26, "exchange_stiffness_pJ_per_m": 0.21, "mean_spins_with_what_they_induce_μB": {"Cr": 2.0}, "chief_couplings": [{"pair": "Cr–Cr", "distance_Å": 5.72, "neighbours": 8, "J_meV": 0.91}, {"pair": "Cr–Cr", "distance_Å": 6.58, "neighbours": 2, "J_meV": -0.22}]}, "ground_state": {"method": "r²SCAN+U", "program": "dft", "energy_above_hull_meV_per_atom": 69, "magnetic_order": "ferromagnetic"}, "notes_on_the_results": {"notes": ["They are fitted to E = −Σ J e·e over pairs of unit vectors, so a positive J favours parallel spins. There are 5 couplings, out to 9.4 Å, which take in those of longer bonds. Of the couplings, 2 are too small to tell from none, and taken as none. The fit has no separate term for 4 bonds within that reach. The fit misses the energies by 0.04 meV per spin, where those energies span 7.3 meV per spin.", "All of one atom's couplings add up to: Cr +6.81 meV.", "In the model this order is stable against every small turn, so no spiral, canting or other order lies lower.", "The magnons are from linear spin-wave theory without anisotropy. Their stiffness is the geometric mean of three principal values that run from 15 to 79 meV Å².", "The remaining notes are on the crystal's structure and ground state.", "In our tests on oxides of tetravalent or pentavalent Cr, so narrow a gap in r²SCAN with a U was typically a quarter of HSE06's. So it may be several times too narrow, though the only one that we could set against measurement was too wide."]}, "run_times": {"this_property": ["r²SCAN+U single point, 2 runs (18 atoms, 100 k-points, spin-polarised): 38 to 51 s each on 4 vCPUs (AMD EPYC).", "r²SCAN+U single point, 12 runs (36 atoms, spin-polarised): from 16 s to 41 s (both of those: 50 k-points) on 16 vCPUs (AMD EPYC), summing to 6.1 min.", "UppASD, classical Heisenberg Monte Carlo temperature scan with the model's ground state and spin waves (2 spins and 10 couplings per cell, supercells of some thousands of spins): 22 s on 16 vCPUs (AMD EPYC).", "Together these used 1.8 vCPU-hours."]}}